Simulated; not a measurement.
{"formula": "Nb2Cu3Zn", "space_group": "P6_3/mmc", "property": "optical response and colour of a metal", "method": {"name": "r²SCAN", "program": "dft", "known_error": "In our tests on 21 metals, its reflectance near 633 nm missed the measured one by 4 percentage points in the median, but by 19 to 28 in copper, TiN and AuAl₂, and in an earlier test by 38 in VN."}, "notes": ["The spectrum is that of independent particles, without local fields or spin–orbit coupling. The free electrons' damping isn't calculated, but taken as 0.1 eV. The transitions between bands are smeared by 0.1 eV, and their lifetimes, which would smooth peaks and dips, are left out.", "A reflectance is a flat surface's at normal incidence, and the colour is that of its mirror reflection in daylight. They and ε are means over polarisations. The film is free-standing and has that mean ε, and the sunlight is AM1.5G. The sphere is far smaller than the wavelength, and a value for a range is a mean over photon energy.", "r²SCAN puts the filled d bands of Cu too high, so any transitions from them begin too low, in a true metal by some tenths of an eV. These are the figures of the magnetic order that is given, and can change much with that order. The plasma energy and colour can be far off if the moments are false.", "The lowest plasmon is taken as the first energy at which ε₁ rises through zero with an ε₂ under 2, or under 5 if that zero is sharp. The strongest peak of energy loss can lie far higher. Over 8 eV ε₁ often grazes zero, so the plasmon can be many eV wide, and another zero could have counted. Its energy hasn't been tested against measurement.", "The remaining notes are on the crystal's structure and ground state.", "r²SCAN can give a metal moments that are too large, or that the real one lacks, and can choose the wrong order."], "structure": {"cell": {"a": 4.946, "c": 7.881}, "sites": [["Nb", "4f", "1/3", "2/3", 0.0624], ["Cu", "6h", 0.8294, 0.6588, 0.25], ["Zn", "2a", 0, 0, 0]], "relaxed_in": "r²SCAN", "starting_structure": "a calculated one from the Alexandria database"}, "values": {"unscreened_plasma_energy_of_free_electrons_eV": 3.39, "least_unscreened_plasma_energy_over_polarisations_eV": 3.13, "polarisation_of_plasmon_and_onset": "across c", "lowest_plasmon_eV": 16.54, "interband_onset_eV": null, "reflectance_percent": {"450 nm": 56, "550 nm": 62, "633 nm": 63, "650 nm": 62}, "permittivity_at_633_nm": {"ε1": -4.6, "ε2": 30}, "interband_ε2": {"0.5 eV": 70, "0.75 eV": 52, "1 eV": 43, "1.25 eV": 40, "1.5 eV": 36, "2 eV": 29, "3 eV": 14, "5 eV": 6.7}, "plasmonic_quality_−ε1/ε2_at_633_nm": 0.16, "colour_CIELAB": {"L*": 83, "a*": -2, "b*": 6, "C*": 6}, "sunlight_absorbed_by_an_opaque_piece_percent": 38, "daylight_through_a_10_nm_film_percent": 17, "width_of_hyperbolic_range_eV": 0.0, "absorption_of_a_small_sphere_in_water_um2_per_um3": {"400 to 700 nm": 14, "700 to 1350 nm": 3.8}, "mean_interband_ε2_from_800_to_2500_nm": 46}, "ground_state": {"method": "r²SCAN", "program": "dft", "energy_above_hull_meV_per_atom": 65, "magnetic_order": "ferromagnetic"}, "notes_on_the_results": {"notes": ["The free electrons' plasma energy is 3.39 eV (3.5 across c and 3.1 along c). The plasmon is given for light polarised across c, where the crystal conducts best. That polarisation's ε₁ first rises through zero at 0.85 eV, but with an ε₂ of 44 that is too damped to count as a plasmon. The lowest zero that is sharp, or has little loss, is the plasmon at 16.54 eV.", "For light polarised across c, the ε₂ of the transitions between bands is already over 1 at 0.3 eV, the lowest energy that is looked at, so no onset is given. A clear window, in which it stays under 1 just above the plasmon, is looked for only where the plasmon lies under 5 eV.", "At 633 nm, depending on the polarisation, it reflects 65% across c and 58% along c, a contrast of 6 points by the unrounded values.", "The absorption of a small sphere of it in water has no strong, clear peak between 0.5 and 5 eV, but rises to 80 μm² per μm³ by 5 eV. The sphere's plasmon needs ε₁ near −3.5 and a small ε₂.", "From 0.85 eV to 1.60 eV, ε₁ is negative for one polarisation and positive for another, and that is the widest of several such stretches. But to count as hyperbolic it has to be larger in size than ε₂ in both, and no such range is 0.05 eV wide. Within that stretch it comes nearest at 1.36 eV, where ε is 6.2 + 41i across c and −5.2 + 34i along c."]}, "run_times": {"this_property": ["r²SCAN single point with independent-particle optics (12 atoms, 700 k-points, 172 bands, k·p interpolation between the k-points, spin-polarised): 71 s on 16 vCPUs (Intel Xeon)."]}}